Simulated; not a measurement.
{"formula": "Pd6PtBi", "space_group": "P4/mmm", "property": "electric field gradients and quadrupole couplings", "method": {"name": "r²SCAN", "program": "our DFT code", "known_error": "These runs use's own PAW data, which differ from the ground state's."}, "notes": ["Spin–orbit coupling is left out, which can move the gradients at and beside Pt and Bi. In our tests it moved some heavy elements' by next to nothing, and Bi's in Bi₂Se₃ by over half.", "We haven't compared a gradient at Pt with measurement, so the known error doesn't cover it."], "caution": "Some of these results are doubtful; see the notes after them.", "structure": {"cell": {"a": 5.629, "c": 4.043}, "sites": [["Pd", "2e", 0, 0.5, 0.5], ["Pd", "4j", 0.2443, 0.2443, 0], ["Pt", "1b", 0, 0, 0.5], ["Bi", "1d", 0.5, 0.5, 0.5]], "relaxed_in": "r²SCAN", "starting_structure": "a calculated one from the Alexandria database"}, "values": {"sites": {"Pd1": {"Vzz_1e21_V_per_m2": 6.48, "asymmetry": 0.46, "isotope": "105Pd", "quadrupole_coupling_size_MHz": 103, "highest_NQR_line_MHz": 29.9}, "Pd2": {"Vzz_1e21_V_per_m2": -3.24, "asymmetry": 0.43, "isotope": "105Pd", "quadrupole_coupling_size_MHz": 51.7, "highest_NQR_line_MHz": 15.0}, "Pt": {"Vzz_1e21_V_per_m2": -0.4, "asymmetry": 0.0}, "Bi": {"Vzz_1e21_V_per_m2": -1.01, "asymmetry": 0.0, "Vzz_axis": "along c", "isotope": "209Bi", "quadrupole_coupling_size_MHz": 10.3, "highest_NQR_line_MHz": 1.72}}}, "ground_state": {"method": "r²SCAN", "program": "our DFT code", "energy_above_hull_meV_per_atom": 21, "magnetic_order": "none"}, "notes_on_the_results": {"notes": ["The gradients are for atoms at rest. Vzz is the tensor's principal value of largest size. A coupling is the size of eQVzz/h, for the isotope's tabulated quadrupole moment Q (Stone, IAEA, INDC(NDS)-0833, 2021, and for Bi arXiv:2503.19488). A site's number counts its element's sites in the structure's order.", "At Bi, a coarser mesh of k-points changes the gradient by 8%.", "By Löwdin's projections in our DFT code, Bi's p orbital along the axis of Vzz holds 1.00 electrons, and the two across it 1.00 each on average. These counts move charge from anions to cations, so they compare only between sites with like neighbours, and to about 0.03 electron. In our tests an imbalance of under 0.2 electron followed the gradient poorly.", "The gradient at Pd1, Pd2 and Pt is what is left of large parts that cancel. In our repeats of gradients over 0.3 × 10²¹ V/m² that passed our other checks, our DFT code's and VASP's sizes differed by over a quarter at 3 of 36 sites of Pd.", "At Pd1, Pd2 and Pt, a coarser mesh of k-points may change the gradient by up to a quarter, or by 0.04 × 10²¹ V/m² where it is small."]}, "run_times": {"this_property": ["Our DFT code, r²SCAN single point with electric field gradients (8 atoms, 3,146 k-points): 99 s on 4 vCPUs (Intel Xeon).", "Our DFT code, r²SCAN single point with electric field gradients on a coarser k-mesh as a check (8 atoms, 1,408 k-points): 16 s on 4 vCPUs (AMD EPYC).", "Our DFT code, r²SCAN single point (8 atoms, 686 k-points): 26 s on 4 vCPUs (AMD EPYC).", "Together these used 9.4 vCPU-minutes."]}}